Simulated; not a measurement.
{"formula": "NiPS3", "space_group": "C2/m", "property": "relaxed structure and ground state", "method": {"name": "r²SCANh", "program": "dft", "in_general": "The crystal is relaxed with density functional theory in a plane-wave PAW code, using r²SCANh, a hybrid of r²SCAN with a tenth of exact exchange, with spin. DFT starts from a learned potential's guess (PET-MAD or PET-OMat) where that lies near the starting structure, and from the starting structure too where the guess goes far. A few collinear magnetic orders are tried wherever a moment survives, and the relaxation keeps the starting symmetry unless such an order lowers it. All this is at 0 K, for perfectly ordered crystals, without zero-point energy, spin–orbit coupling, a Hubbard U or long-range dispersion forces. Here r²SCAN relaxes each crystal first and searches its magnetic orders. r²SCANh then relaxes it again on a coarser k-mesh, and its energy is corrected to the usual mesh by the change that r²SCAN shows between the two. That leaves an error of about 2 meV per atom in an insulator, and up to 20 in a metal. Where both functionals give a crystal no moments and a gap of over 0.15 eV, and r²SCAN shows that the coarser mesh displaces its structure, that is corrected in the same way.", "caveats": ["Elemental Ni's magnetic order and energy are in doubt, since its d orbitals have several states. In our tests in HSE06, a ferromagnet of lower symmetry lay 0.05 eV per atom below the cubic one that was compared."]}, "notes": ["Elemental Ni's magnetic order and energy are in doubt, since its d orbitals have several states. In our tests in HSE06, a ferromagnet of lower symmetry lay 0.05 eV per atom below the cubic one that was compared."], "values": {"volume_Å3_per_atom": 19.61, "density_g_per_cm3": 3.15, "formation_energy_eV_per_atom": -0.531, "band_gap_eV": 2.75, "least_direct_gap_eV": 2.85, "magnetic_order": "antiferromagnetic", "net_spin_moment_μB_per_formula_unit": 0.0, "largest_atomic_spin_moment_μB": 1.52}, "structure": {"cell": {"a": 5.843, "b": 10.121, "c": 6.922, "beta": 106.66}, "sites": [["Ni", "4g", 0, 0.167, 0], ["P", "4i", 0.4442, 0, 0.8374], ["S", "4i", 0.2405, 0, 0.2318], ["S", "8j", 0.2482, 0.3307, 0.232]], "relaxed_in": "r²SCANh", "starting_structure": "a calculated one from the Materials Project", "before_relaxation": {"space_group": "C2/m", "cell": {"a": 5.82, "b": 10.084, "c": 6.896, "beta": 106.22}, "sites": [["Ni", "4g", 0, 0.1669, 0], ["P", "4i", 0.4448, 0, 0.8351], ["S", "4i", 0.2305, 0, 0.2293], ["S", "8j", 0.2492, 0.3271, 0.2292]]}}, "notes_on_the_results": {"notes": ["Relaxed NiPS₃: space group C2/m, 10 atoms in the primitive cell, 19.61 Å³ per atom, 3.15 g/cm³", "Neighbours: Ni has 6 S at 2.47 Å [NiS₆ octahedron, angles 85 to 96°]. P has 3 S at 2.03 Å and 1 P at 2.16 Å. S1 has 1 P at 2.03 Å and 2 Ni at 2.47 Å. S2 has 1 P at 2.03 Å and 2 Ni at 2.47 Å. The shortest Ni–Ni distance is 3.37 Å.", "The strongest bonds, judged by their lengths, form layers, and the shortest contact between those is P–S at 4.02 Å.", "Formation energy: −0.531 eV per atom, from ferromagnetic fcc Ni (space group Fm-3m), black P (space group Cmce; measured enthalpies usually start from red P or else from white P, which lies higher) and orthorhombic S₈ (space group Fddd).", "Magnetism: antiferromagnetic, with no net moment. Spins are opposed in 1/3 of the Ni–Ni pairs at 3.37 Å. The spins form (110) layers 1.6 to 3.3 Å apart, two up and two down. The moments within atomic spheres, whose radii are about 0.4 of each atom's shortest bond and so grow with it, are Ni ±1.52; S1 ±0.06; S2 ±0.06 and 0.00 μB. r²SCAN searched the magnetic orders from 13 collinear starts, and its best with opposed spins was then relaxed in r²SCANh, as were parallel spins. In r²SCANh it lies 36 meV per Ni below them. In r²SCAN itself, the best order with opposed spins lies 54 meV per Ni below parallel spins.", "r²SCAN had relaxed the crystal to 19.47 Å³ per atom.", "Band gap (r²SCANh): 2.75 eV, indirect. The least direct gap is 2.85 eV. That is in the zone of the magnetic cell, which is twice as large as the crystal's primitive cell and folds its bands. On this structure r²SCAN's gap is 1.63 eV, and its least direct gap is 1.75 eV."]}, "run_times": {"this_calculation": ["r²SCAN single point, 20 runs: from 5 s (10 atoms, 32 k-points, light settings) to 37 s (20 atoms, 18 k-points, spin-polarised, light settings) on 4 vCPUs, summing to 4.7 min.", "r²SCAN single point, 2 runs (spin-polarised): 10 s (10 atoms, 245 k-points) and 34 s (20 atoms, 120 k-points) on 16 vCPUs.", "r²SCAN relaxation, 4 runs (spin-polarised): from 12 s (20 atoms, 24 k-points, 7 steps) to 27 s (10 atoms, 48 k-points, 8 steps) on 16 vCPUs, summing to 76 s.", "r²SCANh single point, 2 runs (spin-polarised): 31 s (10 atoms, 36 k-points) and 62 s (20 atoms, 18 k-points) on 16 vCPUs (Intel Xeon).", "PBEsol+U single point, 2 runs (spin-polarised): 8 s (10 atoms, 18 k-points) and 11 s (20 atoms, 8 k-points) on 4 vCPUs (Intel Xeon).", "r²SCANh single point, 2 runs (spin-polarised): 70 s (10 atoms, 36 k-points) and 5.1 min (20 atoms, 18 k-points) on 16 vCPUs (Intel Xeon).", "r²SCANh relaxation, 2 runs (spin-polarised, 5 steps): 99 s (20 atoms, 18 k-points) and 2.1 min (10 atoms, 36 k-points) on 16 vCPUs (AMD EPYC).", "r²SCAN single point with band energies, 3 runs (20 atoms, 120 k-points, spin-polarised): from 40 s (bands at 15 k-points) to 63 s (bands at 60 k-points) on 16 vCPUs (Intel Xeon), summing to 2.6 min.", "r²SCANh single point with band energies (20 atoms, 18 k-points, bands at 4 k-points, spin-polarised): 48 s on 16 vCPUs (AMD EPYC).", "Together these used 4.9 vCPU-hours."]}}